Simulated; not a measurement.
{"formula": "Fe2P2O7", "space_group": "P-1", "property": "electronic permittivity and Born charges", "method": {"name": "HSE06 perturbation theory, with the ions held, on the structure from r²SCAN+U (U = 2.5 eV on Fe), in its magnetic order", "program": "dft", "known_error": "In our tests of HSE06 on 15 magnetic insulators, beside four in which it gave no value or didn't finish, the electronic permittivity was typically 6% from the measured one, and no crystal's mean error was much over 10%, except in two compounds of Eu, whose values were 20 and 51% too high."}, "notes": ["The indices and the reflectance, at normal incidence, hold well below the gap and above the vibrations, and the polarisability is by Clausius and Mossotti's relation. A single permittivity is a mean over directions, and the single index and the reflectance follow from the mean electronic permittivity. The principal indices are listed lowest first, and the birefringence is their spread.", "Tensors have x along a and y in the plane of a and b, and a Born tensor is that of the atom at its site's listed position, with a row for each direction of the field. An element's sites are numbered in the structure's order.", "The structure's stability wasn't tested in HSE06.", "The remaining notes are on the crystal's structure and ground state.", "In our tests on oxides, the gap in r²SCAN with a U missed measured ones by 0.5 eV on average, and was about as often too wide as too narrow.", "r²SCAN+U can choose the wrong magnetic order, or give one to a crystal that really has none."], "values": {"electronic_permittivity": 2.99, "refractive_index": 1.73, "principal_refractive_indices": [1.716, 1.728, 1.746], "birefringence": 0.03, "reflectance_below_the_gap": 0.072, "electronic_polarisability_Å3_per_formula_unit": 11.7, "electronic_permittivity_tensor": [[2.97, 0.03, 0.03], [0.03, 3.03, 0.01], [0.03, 0.01, 2.98]], "born_charges_e": [{"site": "Fe", "mean": 2.43, "tensor": [[2.19, 0.21, 0.04], [0.14, 2.7, 0.02], [0.06, -0.04, 2.4]]}, {"site": "P", "mean": 4.0, "tensor": [[4.14, -0.18, -0.08], [-0.01, 3.94, 0.2], [-0.11, 0.27, 3.93]]}, {"site": "O1", "mean": -2.08, "tensor": [[-1.8, 0.78, 1.08], [0.78, -1.84, -1.18], [1.13, -1.19, -2.59]]}, {"site": "O2", "mean": -1.85, "tensor": [[-2.06, -0.52, -0.56], [-0.58, -1.72, -0.19], [-0.62, -0.19, -1.77]]}, {"site": "O3", "mean": -1.77, "tensor": [[-1.6, -0.58, 0.41], [-0.54, -2.21, 0.23], [0.41, 0.29, -1.51]]}, {"site": "O4", "mean": -1.77, "tensor": [[-1.76, 0.67, -0.36], [0.61, -1.78, 0.33], [-0.31, 0.25, -1.76]]}]}, "structure": {"cell": {"a": 4.502, "b": 5.254, "c": 5.525, "alpha": 103.67, "beta": 97.92, "gamma": 99.14}, "sites": [["Fe", "2i", 0.4825, 0.3184, 0.6994], ["P", "2i", 0.0915, 0.7843, 0.7868], ["O", "1a", 0, 0, 0], ["O", "2i", 0.2125, 0.3812, 0.3699], ["O", "2i", 0.2761, 0.9355, 0.6356], ["O", "2i", 0.2788, 0.6226, 0.9196]], "relaxed_in": "r²SCAN+U (U = 2.5 eV on Fe)", "starting_structure": "a measured one from the Crystallography Open Database"}, "ground_state": {"method": "r²SCAN+U", "program": "dft", "energy_above_hull_meV_per_atom": 0, "magnetic_order": "antiferromagnetic"}, "notes_on_the_results": {"notes": ["The remaining notes are on the crystal's structure and ground state.", "The crystal's relaxation began in space group P1 with 11 atoms in the primitive cell, and ended within 0.03 Å of the higher symmetry of space group P-1."]}, "run_times": {"this_property": ["HSE06 single point (22 atoms, 16 k-points, spin-polarised): 2.5 min on 16 vCPUs (AMD EPYC).", "HSE06 DFPT permittivity and Born charges with their ground state (22 atoms, 16 k-points, spin-polarised): 13 min on 16 vCPUs (AMD EPYC).", "Together these used 4.2 vCPU-hours."]}}